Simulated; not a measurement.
{"formula": "LiMn(CO3)2", "space_group": "P-1", "property": "lattice thermal conductivity", "of": {"temperature_K": 300}, "method": {"name": "the phonons' Boltzmann equation with three-phonon, four-phonon and isotope scattering but none by spins, and wave-like tunnelling between branches, on forces from r²SCAN+U", "program": "The DFT code, and phono3py 4.13, with our own scripts for the force constants, the four-phonon rates and the isotopes' scattering", "known_error": "In our test of r²SCAN near 300 K on 44 crystals that are bonded in three dimensions, it lay typically 13% above single crystals' measured values and 50% above polycrystals', and one in ten was off by a factor of 2. None of those was a metal or a magnet, or held hydrogen. Our first tests had four-phonon rates from the quartic constants alone. With this record's method, on r²SCAN's or r²SCAN+rVV10's forces from the DFT code, 68 crystals' conductivities near 300 K lay a median of 12% above their measured values, and missed them by a factor of 1.3 on average. Most of those have no molecular ion."}, "notes": ["The crystal is taken as perfectly ordered, and any mixing of its elements on one kind of site, as in a solid solution, would usually lower the conductivity, and greatly if their masses differ widely.", "The conductivity is a mean over directions, for the perfect lattice as it is at 0 K, whether or not that survives to this temperature.", "The force constants were fitted to the forces in 70 randomly displaced supercells, with Born charges found by perturbation theory with PBEsol+U, on the crystal as relaxed in that, with a U of 3.9 eV on Mn.", "The forces are those of the antiferromagnetic state that was calculated, at 0 K. Heat that the spins carry is left out, and so is their scattering of phonons. That scattering would lower the lattice's part, above all where the spins are disordered. In our test at 300 K, MnF₂, MnO and MnTe, and NiO and Fe₂O₃ with a U, came out at 0.7 to 1.4 times their measured conductivities, but Cr₂O₃ at 3.4 times.", "The strongest bonds set the cubic forces' share, which says little of a loosely held atom.", "The carriers' medians are weighted by the heat that each mode carries, and that of the free path needn't be the product of the other two. These medians follow whichever modes still carry the heat, so more scattering can raise them.", "The carriers' speed along a direction is only its part that way, and the figures that name no direction are of the mean.", "Branches are counted from the lowest at each wavevector.", "The phonons' mesh has 891 wavevectors, and a listed mode's share of the heat is that of all its equivalent wavevectors together. The modes nearest Γ also stand for the longer waves that the mesh misses, so their shares, and those of the lowest frequencies, depend on the mesh. The four-phonon rates are sampled at random, so the lifetime and share of a mode that is scattered mostly that way can be far off.", "Tunnelling between branches is in the conductivity, and is left out of the shares of the heat and of the medians.", "An element's sites are numbered in the order in which the structure lists them.", "The heat capacity and the diffusivity too are the vibrations' alone.", "Wavevectors q are in the reciprocal axes of the conventional cell.", "The remaining notes are on the crystal's structure and ground state.", "In our tests on oxides, the gap in r²SCAN with a U missed measured ones by 0.5 eV on average, and was about as often too wide as too narrow.", "r²SCAN+U can choose the wrong magnetic order, or give one to a crystal that really has none."], "structure": {"cell": {"a": 4.531, "b": 4.646, "c": 5.608, "alpha": 68.12, "beta": 66.43, "gamma": 61.99}, "sites": [["Li", "1a", 0, 0, 0], ["Mn", "1h", 0.5, 0.5, 0.5], ["C", "2i", 0.2308, 0.2534, 0.2639], ["O", "2i", 0.0505, 0.4784, 0.7294], ["O", "2i", 0.2426, 0.9847, 0.2483], ["O", "2i", 0.4931, 0.73, 0.7327]], "relaxed_in": "r²SCAN+U (U = 1.7 eV on Mn)", "starting_structure": "a calculated one from the Materials Project"}, "values": {"conductivity_W_per_m_K": 5.0, "conductivity_by_axis_W_per_m_K": {"a": 7.8, "b": 5.5, "c": 4.1}, "principal_conductivities_W_per_m_K": [2.7, 4.3, 7.9], "isotopically_pure_conductivity_W_per_m_K": 5.0, "conductivity_in_100_nm_grains_W_per_m_K": 4.2, "conductivity_by_axis_within_one_100_nm_grain_W_per_m_K": {"a": 6.6, "b": 4.6, "c": 3.5}, "frequency_below_which_heat_is_carried_in_100_nm_grains_cm-1": {"50%": 116, "90%": 266}, "percent_of_heat_by_the_lowest_three_branches_in_100_nm_grains": 83, "lattice_thermal_diffusivity_mm2_per_s": 1.8, "isochoric_heat_capacity_MJ_per_m3_K": 2.72, "heat_carriers": {"median_free_path_nm": 12, "median_speed_km_per_s": 3.8, "median_lifetime_ps": 3.1, "percent_of_heat_capacity_that_carries_half_the_heat": 2.2}, "heat_carriers_along_the_best_direction": {"median_speed_km_per_s": 3.4, "median_lifetime_ps": 3.2, "percent_of_heat_capacity_that_carries_half_the_heat": 1.3}, "heat_carriers_along_the_worst_direction": {"median_speed_km_per_s": 2.2, "median_lifetime_ps": 3.3, "percent_of_heat_capacity_that_carries_half_the_heat": 0.96}, "frequency_below_which_heat_is_carried_cm-1": {"50%": 112, "90%": 246}, "percent_of_heat_by_frequency_cm-1": {"0 to 50": 11, "50 to 100": 31, "100 to 150": 34, "150 to 200": 11, "200 to 250": 3, "250 to 300": 4, "300 to 350": 1, "over 350": 4}, "percent_of_heat_by_branch": {"1": 20, "2": 34, "3": 31, "4": 1, "5": 1, "6": 1, "7 to 30": 12}, "modes_that_carry_the_most_heat": [{"branch": 3, "at": "q = (1/11, 0, 1/9)", "equivalent_wavevectors": 2, "frequency_cm-1": 63, "speed_km_per_s": 7.6, "lifetime_ps": 9.4, "percent_of_heat": 1.9}, {"branch": 3, "at": "q = (1/11, 1/9, 0)", "equivalent_wavevectors": 2, "frequency_cm-1": 70, "speed_km_per_s": 8.1, "lifetime_ps": 7.5, "percent_of_heat": 1.9}, {"branch": 3, "at": "q = (1/11, 1/9, 1/9)", "equivalent_wavevectors": 2, "frequency_cm-1": 76, "speed_km_per_s": 8.1, "lifetime_ps": 6.9, "percent_of_heat": 1.8}, {"branch": 2, "at": "q = (1/11, 1/9, 1/9)", "equivalent_wavevectors": 2, "frequency_cm-1": 39, "speed_km_per_s": 4.4, "lifetime_ps": 22, "percent_of_heat": 1.8}, {"branch": 2, "at": "q = (0, 1/9, 0)", "equivalent_wavevectors": 2, "frequency_cm-1": 41, "speed_km_per_s": 4.7, "lifetime_ps": 18, "percent_of_heat": 1.6}, {"branch": 3, "at": "q = (0, 0, 1/9)", "equivalent_wavevectors": 2, "frequency_cm-1": 42, "speed_km_per_s": 5.6, "lifetime_ps": 13, "percent_of_heat": 1.4}, {"branch": 3, "at": "q = (1/11, 0, 0)", "equivalent_wavevectors": 2, "frequency_cm-1": 61, "speed_km_per_s": 7.9, "lifetime_ps": 4.5, "percent_of_heat": 1.0}, {"branch": 2, "at": "q = (0, 1/9, −1/9)", "equivalent_wavevectors": 2, "frequency_cm-1": 50, "speed_km_per_s": 3.8, "lifetime_ps": 19, "percent_of_heat": 0.8}], "heat_capacity_weighted_anharmonic_linewidth_percent_of_frequency": 3.2, "that_linewidth_without_four_phonon_scattering_percent": 1.7, "cubic_forces_at_classical_thermal_displacements_percent_of_harmonic": 13, "four_phonon_percent_of_heat_carrying_phonons_scattering": 18, "tunnelling_percent_of_conductivity": 7}, "ground_state": {"method": "r²SCAN+U", "program": "dft", "energy_above_hull_meV_per_atom": 0, "magnetic_order": "antiferromagnetic"}, "notes_on_the_results": {"notes": ["The isotopes' scattering is by Tamura's formula, with each atom's density of modes from our own sum over 33,333 wavevectors, in place of phono3py's widths.", "The four-phonon rates are our own sum of the golden rule. Beside the quartic constants, their amplitude has the cubic ones in second order, which cancel much of the quartic term where stiff bonds swing. Here four-phonon scattering still gives much of the mean linewidth. Small errors in the fitted constants can spoil that cancellation, so the linewidth may be too high, and the conductivity too low.", "Resonances, which the three-phonon rates already count, are subtracted from the four-phonon ones, and a rate that then falls below zero is set to zero.", "The direction of the lowest principal value lies 11° from the normal to a and b.", "The conductivity would be 29% higher without four-phonon scattering, and 1% higher in the relaxation-time approximation.", "Our own correction for the longest sound waves, which phono3py's mesh samples poorly, gives 9% of the conductivity.", "The grains' walls are taken to scatter every phonon. The conductivity in grains includes 0.37 W/(m K) of tunnelling, which was calculated again with the walls' scattering added to the modes' widths. The values by axis within one grain include tunnelling.", "Tunnelling isn't calculated again for the mean values without four-phonon scattering and with one isotope of each element, but is held at 0.37 W/(m K).", "By the fitted force constants, the lowest optical mode at Γ is 184 cm⁻¹, moving the atoms mostly along b, with 81% of its kinetic energy on O (28% on O1 and 27% on O3) and 19% on C; and the lowest mode of the waves that double the cell, at q = (0, 0, 1/2), is 66 cm⁻¹, moving the atoms mostly along b, with 51% of its kinetic energy on O (18% on O1 and 17% on O2), 36% on Mn and 13% on C. A mode can be low because its atoms are heavy, so these shares needn't show which atom is held most loosely.", "A separate calculation of its harmonic spectrum, by frozen waves, found no imaginary mode at its own wavevectors."]}, "run_times": {"this_property": ["Drawing of randomly displaced supercells: 3 s on 4 vCPUs (AMD EPYC).", "r²SCAN+U single point, 74 runs (spin-polarised): from 10 s (60 atoms, 12 k-points) to 1.8 min (100 atoms, 16 k-points) on 16 vCPUs, summing to 48 min.", "PBEsol+U single point, 4 runs (20 atoms, spin-polarised): from 11 s (36 k-points, light settings) to 25 s (60 k-points) on 4 vCPUs (Intel Xeon), summing to 71 s.", "PBEsol+U single point (20 atoms, 200 k-points, spin-polarised): 26 s on 16 vCPUs (Intel Xeon).", "PBEsol+U search for the lowest filling of the orbitals, 2 runs (20 atoms, 18 k-points, spin-polarised, light settings): 7 to 9 s each on 4 vCPUs (Intel Xeon).", "PBEsol+U relaxation (20 atoms, 60 k-points, spin-polarised, 7 steps): 17 s on 16 vCPUs (Intel Xeon).", "PBEsol+U single point with band energies, 3 runs (20 atoms, 200 k-points, spin-polarised): from 13 s (bands at 201 k-points) to 22 s (bands at 75 k-points) on 16 vCPUs, summing to 55 s.", "PBEsol+U DFPT permittivity and Born charges with their ground state (20 atoms, 140 k-points, further k-points of its own for the field's response, spin-polarised): 27 s on 16 vCPUs (AMD EPYC).", "phono3py and our own script, phonon Boltzmann transport with three-phonon scattering and randomly sampled four-phonon processes, after a fit of force constants to given forces (10 atoms, 891 three-phonon q-points): 23 min on 16 vCPUs (AMD EPYC).", "Together these used 20 vCPU-hours."]}}